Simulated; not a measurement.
{"formula": "K2PbP4O12", "space_group": "I-4", "property": "Seebeck coefficient against doping and temperature", "of": {"carriers": "holes"}, "method": {"name": "Boltzmann equation at a constant relaxation time, on r²SCAN's bands with spin–orbit coupling", "program": "The DFT code and BoltzTraP2 26.3.1", "known_error": "In our only tests with gaps over 1 eV in r²SCAN, on three oxides and TiCoSb, whose gaps reach 2.2 eV, it fell short of all 14 measured coefficients, typically by a third."}, "notes": ["BoltzTraP2 interpolated the bands from 86 k-points that symmetry leaves distinct, and misses further points near the edges by about 2 meV.", "Each mass is that of one parabolic band with as many holes and the same conductivity or Seebeck coefficient.", "The values without an axis are for grains of all orientations side by side.", "While one sign of carrier conducts, the coefficient depends on how the relaxation time changes with energy, and not on its length. The second set of values has scattering in proportion to the density of states, which in doped crystals missed measurements by more, nearly always falling short, and sometimes had the wrong sign.", "The highest power factor is sought among the dopings of 10¹⁷ to 10²¹ per cm³ that give the coefficient the carriers' own sign, and leave the Fermi level within 0.5 eV of the gap.", "Doping only moves the Fermi level in the static crystal's bands, which is crude at 10²¹ per cm³. Phonon drag and polarons are left out, and whether the crystal can be so doped or so heated isn't calculated.", "The remaining notes are on the crystal's structure and ground state.", "The gap in r²SCAN is typically 20 to 30% too narrow, by our tests.", "With spin–orbit coupling a gap in r²SCAN is usually too narrow, so it needn't be nearer the real one than the gap without."], "caution": "The crystal's structure or ground state is in some doubt; see the notes after the results.", "structure": {"cell": {"a": 7.423, "c": 10.276}, "sites": [["K", "4e", 0, 0, 0.1729], ["Pb", "2c", 0, 0.5, 0.25], ["P", "8g", 0.1577, 0.2214, 0.5351], ["O", "8g", 0.0557, 0.8019, 0.562], ["O", "8g", 0.1105, 0.6959, 0.0381], ["O", "8g", 0.1919, 0.7578, 0.3348]], "relaxed_in": "r²SCAN", "starting_structure": "a calculated one from the Materials Cloud three-dimensional crystals database, as copied in the data set Massive Atomic Diversity"}, "values": {"net_doping_per_cm3": [1e+18, 1e+19, 1e+20, 1e+21], "seebeck_coefficient_microvolt_per_K": {"300 K": [562, 365, 181, 64], "600 K": [666, 468, 275, 110], "900 K": [716, 518, 322, 135]}, "seebeck_coefficient_with_scattering_by_density_of_states_microvolt_per_K": {"300 K": [498, 302, 122, -3], "600 K": [594, 396, 203, 48], "900 K": [657, 459, 264, 95]}, "seebeck_coefficient_by_axis_microvolt_per_K": {"a": {"300 K": [560, 363, 178, 53], "600 K": [656, 458, 265, 95], "900 K": [704, 506, 309, 121]}, "c": {"300 K": [565, 369, 185, 78], "600 K": [680, 482, 289, 128], "900 K": [732, 534, 337, 150]}}, "conductivity_over_relaxation_time_1e18_per_ohm_m_s": {"300 K": [0.015, 0.15, 1.4, 9.3], "600 K": [0.011, 0.11, 1.0, 7.7], "900 K": [0.0081, 0.081, 0.79, 6.3]}, "conductivity_over_relaxation_time_by_axis_1e18_per_ohm_m_s": {"a": {"300 K": [0.014, 0.14, 1.3, 8.0], "600 K": [0.0096, 0.096, 0.92, 6.3], "900 K": [0.0068, 0.068, 0.66, 4.9]}, "c": {"300 K": [0.017, 0.17, 1.6, 12], "600 K": [0.013, 0.13, 1.3, 10], "900 K": [0.011, 0.11, 1.0, 8.9]}}, "fermi_level_below_the_valence_band_top_eV": {"300 K": [-0.1, -0.04, 0.03, 0.16], "600 K": [-0.28, -0.16, -0.03, 0.13], "900 K": [-0.48, -0.3, -0.12, 0.09]}, "conductivity_mass_in_electron_masses": {"300 K": [1.9, 1.9, 2.0, 3.0], "600 K": [2.6, 2.6, 2.7, 3.7], "900 K": [3.5, 3.5, 3.6, 4.5]}, "seebeck_mass_in_electron_masses": {"300 K": [1.7, 1.7, 1.8, 2.2], "600 K": [1.9, 1.9, 1.9, 2.0], "900 K": [1.9, 1.9, 1.9, 1.7]}, "highest_power_factor_over_relaxation_time_1e10_W_per_m_K2_s": {"300 K": 4.8, "600 K": 11, "900 K": 13}, "doping_at_that_power_factor_per_cm3": {"300 K": 2e+20, "600 K": 4e+20, "900 K": 5e+20}, "seebeck_coefficient_at_that_power_factor_microvolt_per_K": {"300 K": 137, "600 K": 162, "900 K": 183}, "gap_of_these_bands_eV": 4.8}, "ground_state": {"method": "r²SCAN", "program": "dft", "energy_above_hull_meV_per_atom": 0, "magnetic_order": "none"}, "notes_on_the_results": {"notes": ["The bands have a gap of 4.80 eV, against a gap of 5.82 eV without spin–orbit coupling.", "Within 0.3 eV of their top, the valence bands have maxima at the zone-boundary point k = (0, 0, 1) (one valley). Here k is in the reciprocal axes of the conventional cell. Valleys with a barrier of under 15 meV between them count as one.", "The remaining notes are on the crystal's structure and ground state.", "Learned potentials relaxed some other structures of this formula and put them higher, and DFT didn't calculate them, so one may still be lower."]}, "run_times": {"this_property": ["r²SCAN+SOC single point with band energies, 3 runs (19 atoms, 3×3×3 k-mesh): from 6 s (bands at 3 k-points) to 42 s (bands at 86 k-points) on 16 vCPUs, summing to 81 s.", "BoltzTraP2, band interpolation and Boltzmann transport (19 atoms, 12 bands, 86 irreducible k-points): 7 s on 4 vCPUs (AMD EPYC).", "BoltzTraP2, band interpolation and search for valleys (19 atoms, 12 bands, 86 irreducible k-points): 4 s on 4 vCPUs (AMD EPYC).", "Together these used 22 vCPU-minutes."]}}